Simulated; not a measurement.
{"formula": "La(CN2)F", "space_group": "Cmcm", "property": "quasiparticle band gap", "method": {"name": "G₀W₀ from r²SCAN with the DFT code's correction for the incomplete basis and the self-energy's off-diagonal terms, without phonons or spin–orbit coupling, but for the values that name the coupling", "program": "The DFT code, with the basis correction and the off-diagonal terms from", "known_error": "In our tests on 3 compounds of La or Th, G₀W₀ from r²SCAN with the basis correction and the off-diagonal terms missed 3 measured band gaps by 0.4 eV on average (by 7% in the median) and by 0.6 at worst, and was always too wide. Spin–orbit coupling was included in those tests."}, "notes": ["For the gap with spin–orbit coupling, each band edge is moved as the coupling moves it in r²SCAN.", "Excitons absorb light below this gap: in our calculations on halides by 0.1 eV in a network with a narrow gap, as in PbI₂, and by 0.5 to 2.3 eV where the gap is wide or the complexes are separate, as in NaCl, LiF and Cs₂TiBr₆.", "Coordinates of k are in the reciprocal axes of the conventional cell."], "structure": {"cell": {"a": 3.877, "b": 8.736, "c": 7.84}, "sites": [["La", "4c", 0, 0.2774, 0.25], ["C", "4a", 0, 0, 0], ["N", "8f", 0, 0.1316, 0.5525], ["F", "4c", 0, 0.5822, 0.25]], "relaxed_in": "r²SCAN", "starting_structure": "a calculated one from the Materials Project"}, "values": {"band_gap_eV": 4.85, "gap_type": "direct", "valence_top_at": "zone-boundary point k = (0, 1, 0)", "conduction_bottom_at": "zone-boundary point k = (0, 1, 0)", "least_direct_gap_eV": 4.85, "numerical_error_eV": 0.26, "quasiparticle_weight_at_valence_top": 0.79, "quasiparticle_weight_at_conduction_bottom": 0.81, "gap_between_the_same_states_in_r²SCAN_eV": 3.12, "gap_between_the_same_states_with_bare_exchange_eV": 12.1, "band_gap_with_spin_orbit_eV": 4.85, "least_direct_gap_with_spin_orbit_eV": 4.85}, "ground_state": {"method": "r²SCAN", "program": "dft", "energy_above_hull_meV_per_atom": 0, "band_gap_eV": 3.12, "magnetic_order": "none"}, "notes_on_the_results": {"notes": ["On 40 k-points, with the screening and the empty bands cut off at 100 eV, G₀W₀'s gap is an unconverged 5.06 eV between the two states that form the edges with the basis correction, but before the bands mix. Extrapolating the mesh, from 24 and 40 points, changes that by 0.00 eV. The DFT code's own correction for the incomplete basis, taken from two further runs on that finer mesh, one without it and one with it and with the program's own choice of bands and screening cutoff, changes it by +0.09 eV. The self-energy's off-diagonal terms, which let the bands mix, are from one more run on that mesh, with more bands, and change the gap by −0.30 eV. The numerical error is about ±0.26 eV, mostly from the basis. The basis's share of that error isn't measured for this crystal, but is taken as 40% of the correction, and at least 0.25 eV. That of the mixing is taken as 1% of the gap.", "r²SCAN can mix the empty f levels of La with the d levels, which the off-diagonal terms can undo.", "The weights Z, the gaps between the same states and any remark on the bands' order are for the states before they mix.", "The compact f levels of La converge very slowly with the basis in GW, so where they form a band edge, the gap rests on the DFT code's correction for that basis, and may be off by a few tenths of an eV.", "Spin–orbit coupling changes r²SCAN's gap by under 0.02 eV.", "The quasiparticle equation is linearised, but for the off-diagonal terms' effect, which is the difference between its roots with and without them. The weights Z are from the runs without the basis correction.", "The DFT code gives the quasiparticle levels and their correction for the basis, and our own scripts extrapolate them in k-points and interpolate them onto a denser mesh of k-points."]}, "run_times": {"this_property": ["G₀W₀@r²SCAN quasiparticle energies with their ground state, 2 runs (10 atoms, 333 bands, 100 eV screening cutoff): 25 s (24 k-points) and 39 s (40 k-points) on 4 vCPUs (AMD EPYC).", "r²SCAN single point with band energies (10 atoms, 80 k-points, bands at 19 k-points): 8 s on 4 vCPUs (AMD EPYC).", "G₀W₀@r²SCAN quasiparticle energies without the basis correction, with their ground state (10 atoms, 40 k-points, 333 bands, 100 eV screening cutoff): 47 s on 4 vCPUs (Intel Xeon).", "G₀W₀@r²SCAN quasiparticle energies with the basis correction, with their ground state (10 atoms, 40 k-points, 251 bands, 101 eV screening cutoff): 53 s on 4 vCPUs (Intel Xeon).", "G₀W₀@r²SCAN quasiparticle energies with the basis correction and off-diagonal terms, with their ground state (10 atoms, 40 k-points, 311 bands, 101 eV screening cutoff): 3.5 min on 4 vCPUs (Intel Xeon).", "r²SCAN+SOC single point with band energies (10 atoms, 80 k-points, with a search for the band edges over many further k-points): 15 s on 16 vCPUs (AMD EPYC).", "Together these used 29 vCPU-minutes."]}}